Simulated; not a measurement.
{"formula": "NaCdZr2F11", "space_group": "C2/m", "property": "spin–orbit splittings at the band edges", "method": {"name": "r²SCAN with spin–orbit coupling", "program": "dft", "known_error": "In our tests on 11 semiconductors with no atom heavier than tellurium, r²SCAN's split-off energies were typically 5% under the measured ones (in Carrier and Wei, arXiv:cond-mat/0403409), while its gaps are usually too narrow, and its spin splittings have had only one test against measurement (Sakano et al., arXiv:1205.3005)."}, "notes": ["The bands, and so the gap, were made self-consistent with spin–orbit coupling, with no atom moved.", "The crystal has an inversion, which with time reversal keeps every level twofold, so no band's spins are split.", "Coordinates of k are in the reciprocal axes of the conventional cell.", "The remaining notes are on the crystal's structure and ground state.", "The gap of a halide in r²SCAN is typically 25 to 35% too narrow, by our tests."], "caution": "The crystal's structure or ground state is in some doubt; see the notes after the results.", "structure": {"cell": {"a": 9.37, "b": 6.94, "c": 7.893, "beta": 116.1}, "sites": [["Na", "2a", 0, 0, 0], ["Cd", "2c", 0, 0, 0.5], ["Zr", "4i", 0.5035, 0, 0.7715], ["F", "2d", 0, 0.5, 0.5], ["F", "4g", 0, 0.3335, 0], ["F", "4i", 0.264, 0, 0.6506], ["F", "4i", 0.2634, 0, 0.1062], ["F", "8j", 0.0051, 0.2137, 0.2957]], "relaxed_in": "r²SCAN", "starting_structure": "a calculated one from the Open Quantum Materials Database"}, "values": {"r²SCAN_gap_without_the_coupling_eV": 6.77, "r²SCAN_gap_with_the_coupling_eV": 6.76, "valence_top_at": "zone-boundary point k = (0, 0, 0.5)", "conduction_bottom_at": "near k = (0.83, 0, 0)", "valence_spin_splitting_meV": 0, "valence_spin_splitting_coefficient_α_eV_Å": 0, "conduction_spin_splitting_meV": 0, "conduction_spin_splitting_coefficient_α_eV_Å": 0}, "ground_state": {"method": "r²SCAN", "program": "dft", "energy_above_hull_meV_per_atom": 12, "magnetic_order": "none"}, "notes_on_the_results": {"notes": ["Without the coupling, neither edge is a threefold level that lies clear of the other bands, so no split-off energy is given.", "The remaining notes are on the crystal's structure and ground state.", "The crystal's relaxation moved far from the starting structure."]}, "run_times": {"this_property": ["r²SCAN+SOC single point with band energies (15 atoms, 45 k-points, with a search for the band edges over many further k-points): 29 s on 16 vCPUs (Intel Xeon)."]}}